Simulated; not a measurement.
{"formula": "Sc2Ti2SbAs", "space_group": "I4mm", "property": "surface energy and work function", "of": {"face": "(1 0 1)", "terminations": ["Sc, with As at 0.71 Å beneath it as cut", "Ti, with Sc at 0.63 Å beneath it as cut"]}, "method": {"name": "r²SCAN on a slab", "program": "dft", "known_error": "In our r²SCAN tests on four faces of Fe and Ni, work functions were 0.25 to 1.0 eV too low, and Fe's mean surface energy matched measurement; other magnets' are untested."}, "notes": ["The surface stress is rough: in our test on one face of a metal, it went from 0.8 to 1.9 N/m with the mesh and the thickness.", "The moments are sizes, for each element's outermost atoms, however deep those lie. Each is within a sphere whose radius is about 0.4 of its atom's shortest bond, so a change in that bond at the face changes the value by that alone.", "The slab's two sides differ, so its energy and stress are their means, and any pair of numbers is in the order of the terminations.", "The slab is bare and stoichiometric. A learned potential (PET-OMat) chose its cut and starting positions, from which r²SCAN relaxed it, with its middle held. A reconstruction may have been missed, and no other thickness was tried.", "The values leave out spin–orbit coupling.", "The remaining notes are on the crystal's structure and ground state.", "r²SCAN can give a metal moments that are too large, or that the real one lacks, and can choose the wrong order."], "caution": "Some of these results are doubtful; see the notes after them.", "values": {"mean_surface_energy_J_per_m2": 1.54, "work_function_eV": [2.97, 3.22], "mean_tensile_surface_stress_averaged_over_directions_N_per_m": 0.6, "outer_atoms_move_out_from_slab_middle_A": [{"Sc": -0.11}, {"Ti": -0.12}], "moment_within_spheres_of_topmost_atoms_μB": [{"Ti": 1.07}, {"Ti": 1.37}], "their_moment_within_spheres_in_the_crystal_μB": [{"Ti": 0.7}, {"Ti": 0.7}]}, "structure": {"cell": {"a": 3.936, "c": 15.083}, "sites": [["Sc", "2a", 0, 0, 0], ["Sc", "2a", 0, 0, 0.3526], ["Ti", "4b", 0, 0.5, 0.1659], ["Sb", "2a", 0, 0, 0.8053], ["As", "2a", 0, 0, 0.5385]], "relaxed_in": "r²SCAN", "starting_structure": "a calculated one from the Open Quantum Materials Database", "slab": {"atoms": 48, "thickness_A": 15.2, "surface_cell": {"a": 7.87, "b": 8.04, "gamma": 75.8}}}, "ground_state": {"method": "r²SCAN", "program": "dft", "energy_above_hull_meV_per_atom": 33, "magnetic_order": "antiferromagnetic"}, "notes_on_the_results": {"notes": ["Those differ slightly, which adds to the error of any difference between the runs, and can by itself fail a check.", "The slab was started in the crystal's magnetic order, and no other was tried, but the spins of some Ti atoms near a face turned over.", "The cut breaks 13.0 Sc–Ti (3.16 to 3.46 Å), 6.5 Sc–As (2.84 Å), 6.5 Sc–Sb (2.87 Å), 6.5 Sc–Sc (3.56 Å), 6.5 Ti–Ti (2.74 to 2.83 Å), 3.3 Ti–As (2.75 Å) and 3.3 Ti–Sb (2.88 Å) bonds per nm², for the two new faces together.", "Another cut of this face gives 1.53 J/m², as the mean of its two sides.", "The remaining notes are on the crystal's structure and ground state.", "In its magnetic order, a distortion shifts atoms by up to 0.03 Å, which is averaged out in the structure that is given."]}, "run_times": {"this_property": ["The learned potential PET-OMat, first guess at the structure, which DFT may not use (24 atoms): 11 s on 4 vCPUs (AMD EPYC).", "The learned potential PET-OMat, screening and relaxations of candidate slabs, 3 runs (at most 96 atoms): from 75 s (1 face) to 3.4 min (10 faces) on 16 vCPUs, summing to 6.9 min.", "r²SCAN relaxation in a fixed cell, 2 runs (48 atoms, 25 k-points, spin-polarised, cell with vacuum): 2.7 min (4 steps) and 12 min (7 steps) on 16 vCPUs.", "r²SCAN single point, 7 runs (spin-polarised): from 4.2 min (48 atoms, 49 k-points, cell with vacuum) to 14 min (48 atoms, 42 k-points, cell with vacuum) on 16 vCPUs, summing to 56 min.", "r²SCAN relaxation in a fixed cell (48 atoms, 25 k-points, spin-polarised, cell with vacuum, 10 steps): 2.3 h on 16 vCPUs (Intel Xeon).", "r²SCAN relaxation in a fixed cell (48 atoms, 20 k-points, spin-polarised, cell with vacuum, 6 steps): 3.8 h on 32 vCPUs (Intel Xeon).", "r²SCAN relaxation in a fixed cell, with its SCF unconverged (48 atoms, 20 k-points, spin-polarised, cell with vacuum, 3 steps): 1.9 h on 16 vCPUs (Intel Xeon).", "r²SCAN relaxation in a fixed cell, unfinished (96 atoms, 10 k-points, spin-polarised, cell with vacuum): 5.0 h on 32 vCPUs (Intel Xeon).", "Together these used 369 vCPU-hours.", "These runs were for 5 cuts of its faces together."]}}